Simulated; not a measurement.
{"formula": "Tl2ZnV3F12", "space_group": "C2/m", "property": "orbital make-up of the electronic states", "method": {"name": "r²SCAN+U (U = 1 eV on V), with Löwdin's projections of the states", "program": "our DFT code", "known_error": "In our tests on eleven compounds of Cr to Ni, VASP's U, which acts on other orbitals than our DFT code's, gave the d states 1 to 9 points more of the valence edge, in one made the lowest empty state another band's, and moved the d states' centre up by up to 0.4 eV and the anion's p down by up to 0.6 in the five where those were compared, while another choice of orbitals often changes a share by 10 to 60% of itself."}, "notes": ["Our DFT code projects the states on free atoms' orbitals, made orthogonal by Löwdin's method, and our own script averages over energy, so counts and shares are approximate.", "A shell's centre is the mean energy of the middle 80% of its filled states, over all its element's atoms, and its marks are the means around their 10% and 90% points. Its count includes its share of the bonds, so a formally empty shell has one too.", "What a shell has below the lowest energy that is counted, as in the 2s bands of N, O and F, is left out, so its count can be short.", "In our tests against measurement (in arXiv:1505.05245 and arXiv:2007.11150), r²SCAN put the d states of Zn and Cd 1.6 to 3.2 eV too high.", "Energies are from the Fermi level, and states are counted down to −12 eV, or −17 for Tl 6s and Zn 3d. A shell may have gaps between its marks, so its centre is a mean and needn't be a level. Weight in a distant band can pull a mark far out, and the centre too.", "The U lowers the filled states of the shell that it acts on and raises the empty ones, so these figures depend on its size.", "Densities of states are of both spins, and are converged to about 5%, except beside narrow peaks and in dips. Those at the Fermi level are averaged over about 0.1 eV, so beside a steep edge they take in its tail.", "The rest of the states lies in shells that aren't named, such as most elements' outer s, or in no orbital, as between the atoms. Most metals' empty p shells aren't projected on, so their neighbours' counts and shares take in part of that weight.", "These states are calculated without spin–orbit coupling, which would split Tl 6p.", "The remaining notes are on the crystal's structure and ground state.", "r²SCAN+U can choose the wrong magnetic order, or give one to a crystal that really has none.", "With a U, an order of the d orbitals can distort a crystal far more than it really does."], "caution": "The crystal's structure or ground state is in some doubt; see the notes after the results.", "values": {"filled_shells": {"Tl 6s": {"electrons_per_atom": 1.9, "centre_eV": -5.7, "lower_mark_eV": -7.8, "upper_mark_eV": -4.5}, "Tl 6p": {"electrons_per_atom": 0.3, "centre_eV": -6.3, "lower_mark_eV": -7.8, "upper_mark_eV": -3.8}, "Zn 3d": {"electrons_per_atom": 10.0, "centre_eV": -6.25, "lower_mark_eV": -8.0, "upper_mark_eV": -4.2}, "V 3d": {"electrons_per_atom": 3.1, "centre_eV": -2.81, "lower_mark_eV": -7.7, "upper_mark_eV": -0.5}, "F 2p": {"electrons_per_atom": 5.6, "centre_eV": -6.42, "lower_mark_eV": -8.0, "upper_mark_eV": -5.0}}, "mean_states_per_eV_per_atom_in_ranges_from_the_fermi_level": {"−1.5 to 0 eV": 0.19, "−0.3 to 0 eV": 0.17, "0 to 0.3 eV": 0.34, "0 to 1.5 eV": 0.08}, "shares_at_the_fermi_level_percent": {"V 3d": 89, "F 2p": 9, "Tl 6p": 1, "the rest": 1}}, "structure": {"cell": {"a": 12.769, "b": 7.335, "c": 7.408, "beta": 124.96}, "sites": [["Tl", "4i", 0.3469, 0, 0.6723], ["Zn", "2a", 0, 0, 0], ["V", "2c", 0, 0, 0.5], ["V", "4e", 0.25, 0.25, 0], ["F", "4i", 0.0676, 0, 0.3267], ["F", "4i", 0.3183, 0, 0.0581], ["F", "8j", 0.1254, 0.188, 0.6811], ["F", "8j", 0.1275, 0.1986, 0.0802]], "relaxed_in": "r²SCAN+U (U = 1 eV on V)", "starting_structure": "a calculated one from the Alexandria database"}, "ground_state": {"method": "r²SCAN+U", "program": "our DFT code", "energy_above_hull_meV_per_atom": 11, "magnetic_order": "ferromagnetic", "kind_of_order_is_decided_in_this_method": false}, "notes_on_the_results": {"notes": ["Within 1.5 eV of the Fermi level the density of states, per eV and atom and averaged over about 0.1 eV, is highest (0.70) at −0.85 eV. It stays above half of that from −1.03 to −0.68 eV. Unaveraged, it is under 0.002, as in a gap or a very light band, from about +0.37 to +1.43 eV.", "The remaining notes are on the crystal's structure and ground state.", "The crystal's relaxation began in space group R-3m with 18 atoms in the primitive cell, and didn't keep that symmetry.", "The magnetic order is undecided, since an order that lay near or below parallel spins in rougher runs has no final run on this structure.", "The electrons with a U may settle in several states, and this is the lowest that a search found in this cell.", "The crystal comes out as a metal with its U, which suits insulators: a U favours moments, and an order of charges or orbitals that would open a gap can be missed."]}, "run_times": {"this_property": ["Our DFT code, r²SCAN+U single point with density of states (18 atoms, 294 k-points, 1,859-point k-mesh for the density of states, spin-polarised): 4.7 min on 16 vCPUs (Intel Xeon)."]}}